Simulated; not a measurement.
{"formula": "KrF2", "space_group": "I4/mmm", "property": "Bader charges", "method": {"name": "r²SCAN+rVV10, with Bader's analysis of the density", "program": "our DFT code", "known_error": "In our tests on over 100 crystals, our DFT code's and VASP's mean charges of an element differed by 0.01 e in the median, and by about 0.3 e at most, in perchlorates, where our DFT code's match a calculation with all the electrons."}, "notes": ["A Bader charge is not an oxidation state: in a salt it's usually smaller, and in an alloy it also counts how the atoms share the space.", "Our own script averages the atoms' charges, and gives any maximum of the density on a bond between two like atoms of a non-metal or metalloid to those atoms.", "The remaining notes are on the crystal's structure and ground state.", "In a crystal of molecules, the gap in r²SCAN+rVV10 was typically 35 to 45% narrower than by G₀W₀ in our tests."], "values": {"mean_charges_e": {"Kr": 0.98, "F": -0.49}, "mean_basin_volumes_Å3": {"Kr": 23.5, "F": 14.6}}, "structure": {"cell": {"a": 4.038, "c": 6.465}, "sites": [["Kr", "2a", 0, 0, 0], ["F", "4e", 0, 0, 0.2942]], "relaxed_in": "r²SCAN+rVV10", "starting_structure": "a measured one from the Crystallography Open Database"}, "ground_state": {"method": "r²SCAN+rVV10", "program": "our DFT code", "energy_above_hull_meV_per_atom": 0, "magnetic_order": "none"}, "notes_on_the_results": {"notes": ["The remaining notes are on the crystal's structure and ground state.", "Its volume ends 7% smaller than in the measured structure from which it began. The calculation leaves out thermal and zero-point expansion."]}, "run_times": {"this_property": ["Our DFT code, r²SCAN+rVV10 single point with Bader charges (3 atoms, 9×9×9 k-mesh): 6 s on 4 vCPUs (AMD EPYC)."]}}